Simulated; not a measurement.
{"formula": "Sr2GeO4", "space_group": "Fddd", "property": "point defect", "of": {"defect": "As on Ge's site"}, "method": {"name": "r²SCAN supercell at one k-point, searched from several starting structures in PBEsol, relaxed in VASP, given its energies by single points in our DFT code, corrected for its size, and set against HSE06's band edges", "program": "VASP 6.6.1 for the supercells' structures, with our DFT code for their energies, our DFT code for the band edges and the permittivity, and pydefect 0.10.1 for the correction", "known_error": "Twenty donors' levels were 0.15 eV from measured ones on average, but the seven deeper than 0.1 eV were 0.4 off and the worst 1.4; formation energies were 0.5 eV off for Schottky and Frenkel pairs, nearly all in halides, and a like calculation of neutral oxygen vacancies was 0.8 eV off. All those tests but the oxygen vacancies' had VASP's energies for the supercells, and not our DFT code's. The cells weren't relaxed again in our DFT code, which would usually change the energies only slightly. A capture's relaxation and emission peak are more sensitive to that."}, "notes": ["Charges from +1 to −1 were calculated, in a supercell of 56 atoms whose images lie 10.5 Å apart. There, at one mean-value k-point, away from Γ, VASP relaxed eight defect structures with PBEsol, and then, with r²SCAN, the best at each charge that the defect held. A relaxation stops, often at its first step in the second functional, once it is predicted to gain under 4 meV more in the first or 8 meV in the second, and that gain is counted. One that runs out of steps may have up to 50 meV left. The size correction (after Kumagai and Oba) uses a static permittivity of 7.5 to 9.4 by axis.", "The remaining notes are on the crystal's structure and ground state.", "The gap in r²SCAN is typically 20 to 30% too narrow, by our tests."], "caution": "Some of these results are doubtful; see the notes after them.", "values": {"host_band_gap_eV": 5.23, "stable_charges": [1, -1], "transition_levels": [{"charges": "+1/-1", "above_valence_band_eV": 4.22, "below_conduction_band_eV": 1.01}], "formation_energy_with_fermi_level_at_valence_band_top_eV": {"+1": -3.02, "0": 1.45, "-1": 5.43}, "formation_energy_with_fermi_level_in_mid_gap_eV": -0.4, "growth_for_these_energies": {"favours_the_defect": "most", "chemical_potentials_from_elements_at_0_K_eV": {"As": 0.0, "Ge": -1.13}, "in_equilibrium_with": ["elemental As", "solid Sr₃GeO₅ from the Materials Project", "solid Sr₃(AsO₄)₂ from the Materials Project"]}, "capture_of_a_carrier": {"charge_before": -1, "captures": "hole", "zero_phonon_line_eV": 3.98, "relaxation_energy_eV": null, "mean_phonon_energy_meV": null, "huang_rhys_factor": null, "classical_barrier_to_nonradiative_capture_eV": null, "emission_peak_if_radiative_eV": null, "emission_width_at_300_K_eV": null}}, "structure": {"origin_choice": 2, "cell": {"a": 6.574, "b": 10.463, "c": 13.05}, "sites": [["Sr", "16f", 0.125, 0.439, 0.125], ["Ge", "8a", 0.125, 0.125, 0.125], ["O", "32h", 0.0327, 0.2689, 0.4441]], "relaxed_in": "r²SCAN", "starting_structure": "a calculated one from the Alexandria database"}, "ground_state": {"method": "r²SCAN", "program": "our DFT code", "energy_above_hull_meV_per_atom": 22, "magnetic_order": "none"}, "notes_on_the_results": {"notes": ["Aligned by the mean electrostatic potential, HSE06's valence-band top lies 0.80 eV below r²SCAN's, and its conduction-band bottom 0.27 eV above r²SCAN's, whose gap is 4.17 eV with the supercell's settings. Unless it is said below, a deep level stays put while those edges move, so its depth changes by that edge's shift.", "The formation energies and levels are from single points in our DFT code with r²SCAN, at the same k-point, on the structures that VASP relaxed: the perfect cell's and the defect's at charges of +1, 0 and −1. The elements' energies are our DFT code's too, as the chemical potentials are. The structures, the spins, the orbitals that decide which states count and the relaxation that follows a capture are VASP's. So are r²SCAN's own gap and band edges above, and the energy by which the perfect crystal traps a carrier, which therefore compares only roughly with the energies here.", "The level (+1/−1) takes more than one electron at once (negative U), and there the charge 0 lies 0.25 eV higher.", "At a charge of +1, it has 4 O at 1.71 Å, where Ge had 4 O at 1.77 Å. At a charge of −1, it has 4 O at 1.82 to 1.96 Å, where Ge had 4 O at 1.77 Å, and lies 0.5 Å off the site.", "At a charge of −1 the defect can capture a hole from the valence-band top, which frees 3.98 eV. The energy that the atoms then give to phonons is too sensitive to the small forces that were left on the initial structure, so it isn't given, and nor is what follows from it. Any error in HSE06's gap passes into these energies. This capture is at the level (0/−1), 3.98 eV above the valence-band top and 1.26 eV below the conduction-band bottom. That isn't among the levels above, since the state at a charge of 0 misses being stable by 0.25 eV where it comes nearest. In that state, with one unpaired electron and 87% of the atoms' spin on two O and one As, it has 4 O at 1.76 to 1.85 Å, where Ge had 4 O at 1.77 Å, and lies 0.3 Å off the site. The hole is taken from its band's edge, though by this method it first traps itself in this crystal, by 0.73 eV, which would lower the zero-phonon line by as much.", "O₂ is taken as no richer than at 1000 K and 1 bar, and all else is at 0 K. With the Fermi level less than 3.02 eV above the valence-band top its energy is below zero, so it would form until it had pushed the Fermi level back.", "Only the nearest neighbours are listed, so longer bonds may be left out. HSE06 often makes so wide a gap too narrow, by a few tenths of an eV or, in the widest, by over 2 eV, so levels may lie further from one edge or both than is given, and one just inside the true gap may be missed. The edges' error also passes into the formation energies of charged states, and of those with a shallow or localised carrier.", "The remaining notes are on the crystal's structure and ground state.", "The crystal lies 22 meV per atom above another structure of this formula, one from the Materials Project in space group Pna2_1."]}, "run_times": {"this_property": ["Our DFT code, r²SCAN single point (14 atoms, 45 k-points): 10 s on 4 vCPUs (AMD EPYC).", "Our DFT code, HSE06 single point with band energies (14 atoms, 3×3×3 k-mesh, bands at 2 k-points): 27 s on 16 vCPUs (AMD EPYC).", "Our DFT code, r²SCAN single point with band energies (14 atoms, 5×5×5 k-mesh, bands at 4 k-points): 11 s on 4 vCPUs (AMD EPYC).", "Our DFT code, r²SCAN DFPT Γ-point phonons, permittivity and Born charges with their ground state (14 atoms, 45 k-points, further k-points of its own for the field's response): 28 s on 16 vCPUs (AMD EPYC).", "pydefect, finite-size charge corrections, 8 runs: 2 to 3 s each on 4 vCPUs (AMD EPYC), summing to 20 s.", "Our DFT code, r²SCAN single point, 4 runs (56 atoms, 1 k-point): from 14 s to 68 s (spin-polarised) on 4 vCPUs (Intel Xeon), summing to 2.7 min.", "Its runs, timed or not, include those on the perfect crystal, and any on an element, but not those behind its hull of competing phases."]}}